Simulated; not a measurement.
{"formula": "RbHg2O2", "space_group": "P-1", "property": "Bader charges", "method": {"name": "r²SCAN, with Bader's analysis of the density", "program": "our DFT code", "known_error": "In our tests on over 100 crystals, our DFT code's and VASP's mean charges of an element differed by 0.01 e in the median, and by about 0.3 e at most, in perchlorates, where our DFT code's match a calculation with all the electrons."}, "notes": ["Sites are numbered by element in the order of the structure's list, and are given only where an element's atoms differ by 0.05 e or more.", "A Bader charge is not an oxidation state: in a salt it's usually smaller, and in an alloy it also counts how the atoms share the space.", "Our own script averages the atoms' charges, and gives any maximum of the density on a bond between two like atoms of a non-metal or metalloid to those atoms.", "The values leave out spin–orbit coupling.", "The remaining notes are on the crystal's structure and ground state.", "The gap in r²SCAN is typically 20 to 30% too narrow, by our tests."], "values": {"mean_charges_e": {"Rb": 0.85, "Hg": 0.63, "O": -1.05}, "charges_of_unlike_sites_e": {"Hg1": 0.79, "Hg2": 0.46}, "mean_basin_volumes_Å3": {"Rb": 27.5, "Hg": 25.7, "O": 16.9}}, "structure": {"cell": {"a": 5.976, "b": 6.11, "c": 7.064, "alpha": 71.61, "beta": 87.96, "gamma": 68.82}, "sites": [["Rb", "2i", 0.1914, 0.1647, 0.0635], ["Hg", "2i", 0.1478, 0.1947, 0.5464], ["Hg", "2i", 0.4121, 0.6273, 0.6222], ["O", "2i", 0.0379, 0.5365, 0.7041], ["O", "2i", 0.3291, 0.8884, 0.7835]], "relaxed_in": "r²SCAN", "starting_structure": "a calculated one from the Alexandria database"}, "ground_state": {"method": "r²SCAN", "program": "our DFT code", "energy_above_hull_meV_per_atom": 43, "magnetic_order": "none"}, "run_times": {"this_property": ["Our DFT code, r²SCAN single point with Bader charges (10 atoms, 180 k-points): 9 s on 16 vCPUs (Intel Xeon)."]}}